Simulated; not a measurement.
{"formula": "MgCd2Te3", "space_group": "Cc", "property": "point defect", "of": {"defect": "Cd vacancy", "site": ["Cd", "4a", 0.0007, 0.2493, 0.5018]}, "method": {"name": "r²SCAN+rVV10 supercell at one k-point, searched from several starting structures in PBEsol, corrected for its size, and set against HSE06's band edges", "program": "VASP 6.6.1, with our DFT code for the band edges and the permittivity, and pydefect 0.10.1 for the correction", "known_error": "This sort of defect wasn't checked systematically, but donors' levels deeper than 0.1 eV were 0.4 eV from measured ones on average, and anion vacancies' 0.6 eV, and localised holes were up to 0.8 eV too deep; formation energies were 0.5 eV off for Schottky and Frenkel pairs, nearly all in halides, and a like calculation of neutral oxygen vacancies was 0.8 eV off."}, "notes": ["Charges from +4 to −2 were calculated, in a supercell of 48 atoms whose images lie 12.1 Å apart. There, at one mean-value k-point, away from Γ, VASP relaxed 41 defect structures with PBEsol, and then, with r²SCAN+rVV10, the best at each charge that the defect held. A relaxation stops, often at its first step in the second functional, once it is predicted to gain under 4 meV more in the first or 8 meV in the second, and that gain is counted. One that runs out of steps may have up to 50 meV left. The size correction (after Kumagai and Oba) uses a static permittivity of 9.1 to 9.2 by axis. Of two sites it is on the one that is lowest at a charge of −2, by 0.00 eV in PBEsol. Its other charges were started only there, and on another site its levels may differ.", "The remaining notes are on the crystal's structure and ground state.", "The gap in r²SCAN+rVV10 is typically 20 to 30% too narrow, by our tests.", "With spin–orbit coupling a gap in r²SCAN+rVV10 is usually too narrow, so it needn't be nearer the real one than the gap without."], "caution": "Some of these results are doubtful; see the notes after them.", "values": {"host_band_gap_eV": 2.15, "stable_charges": [2, 0, -1, -2], "further_charges_may_be_stable": true, "transition_levels": [{"charges": "+2/0", "above_valence_band_eV": 0.27, "below_conduction_band_eV": 1.88}, {"charges": "0/-1", "above_valence_band_eV": null, "below_conduction_band_eV": null}, {"charges": "-1/-2", "above_valence_band_eV": 1.0, "below_conduction_band_eV": 1.15, "kind": "hole localised at the defect"}], "formation_energy_with_fermi_level_at_valence_band_top_eV": {"+2": 1.69, "0": 2.22, "-1": 2.5, "-2": 3.5}, "formation_energy_with_fermi_level_in_mid_gap_eV": 1.35, "growth_for_these_energies": {"favours_the_defect": "most", "chemical_potentials_from_elements_at_0_K_eV": {"Cd": -0.94}, "in_equilibrium_with": ["solid CdTe from the Materials Project", "solid MgTe from the Materials Project", "solid MgTe₂ from the Materials Project"]}, "opposite_growth": {"chemical_potentials_from_elements_at_0_K_eV": {"Cd": 0.0}, "in_equilibrium_with": ["elemental Cd"], "adds_to_formation_energy_eV": 0.95}, "unpaired_electrons": {"+2": 0, "0": 0, "-1": 1, "-2": 0}, "capture_of_a_carrier": {"charge_before": -1, "captures": "electron", "zero_phonon_line_eV": 1.15, "relaxation_energy_eV": 0.28, "mean_phonon_energy_meV": 16, "huang_rhys_factor": 17.3, "classical_barrier_to_nonradiative_capture_eV": 0.68, "emission_peak_if_radiative_eV": 0.87, "emission_width_at_300_K_eV": 0.29}}, "structure": {"cell": {"a": 7.946, "b": 13.766, "c": 7.953, "beta": 109.47}, "sites": [["Mg", "4a", 0, 0.0829, 0], ["Cd", "4a", 0.0007, 0.2493, 0.5018], ["Cd", "4a", 0.0013, 0.4166, 0.0012], ["Te", "4a", 0.3715, 0.0836, 0.1244], ["Te", "4a", 0.3776, 0.2522, 0.6251], ["Te", "4a", 0.3784, 0.4189, 0.1291]], "relaxed_in": "r²SCAN+rVV10", "starting_structure": "a calculated one from the Alexandria database"}, "ground_state": {"method": "r²SCAN+rVV10", "program": "our DFT code", "energy_above_hull_meV_per_atom": 2, "magnetic_order": "none"}, "notes_on_the_results": {"notes": ["Aligned by the mean electrostatic potential, HSE06's valence-band top lies 0.24 eV below r²SCAN+rVV10's, and its conduction-band bottom 0.13 eV above r²SCAN+rVV10's, whose gap is 1.78 eV with the supercell's settings. These values leave out spin–orbit coupling, which narrows the ground state's gap by 0.26 eV. Unless it is said below, a deep level stays put while those edges move, so its depth changes by that edge's shift.", "The level (+2/0) takes more than one electron at once, and there the charge +1 lies at most 0.26 eV higher (which is what a free hole adds to the charge of 0), so the size of any negative U isn't known. The level (0/−1) isn't settled, since if the localised hole comes out too deep, it comes out too near the valence band. The crossing (0/−2) doesn't depend on that, and lies 0.64 eV above the valence-band top. At the level (−1/−2) the hole is localised on a single Te (one with 2 Cd and 1 Mg neighbours). Its energy is taken from the orbital that it empties, in the distorted cell with that orbital filled, since r²SCAN would spread it out, and moves with the valence-band top from r²SCAN to HSE06.", "At a charge of −2, its 4 nearest Te (at first 2.82 Å away) move about 0.3 Å inwards. At a charge of 0, one Te atom nearby moves 1.0 Å towards the site, and then has 1 Te at 2.84 Å, 1 Mg at 2.85 Å and 1 Cd at 2.86 Å, while one other Te atom moves 0.8 Å towards the site. At a charge of +2, one Te atom nearby moves 3.5 Å, into the empty site, and then has 3 Te at 2.95 Å. At a charge of −1 the defect has the localised hole. 55% of its orbital is on one Te. The Te's bond to Mg, of 2.74 Å, lengthens by 0.07 Å, and its 2 bonds to Cd, of 2.78 Å, lengthen by 0.07 Å. The Te moves 0.31 Å relative to those neighbours.", "These energies put the crystal 2 meV per atom above its competing phases of other formulas, which is within the functional's error, so it is taken as level with them, which narrows the chemical potentials' range or fixes them.", "At a charge of −1 the defect can capture an electron from the conduction-band bottom, which frees 1.15 eV. The atoms then move, by 5.4 amu^½ Å in mass-weighted distance, and give 0.28 eV to phonons, so the emission peaks at 0.87 eV. Of that relaxation, 0.07 eV is the correction for the cell's size, mostly for the ions' polarisation beyond it. The motion and its forces are only those within the cell. By the forces that set off that motion, the phonons' mean energy is 16 meV, and so the Huang–Rhys factor is 17. That makes the band 0.16 eV wide at half its height in the cold, and 0.29 eV at 300 K. The two states' parabolas cross 0.68 eV up, which is the classical barrier to capture without light. Any error in HSE06's gap passes into these energies. Stiff modes rule the phonons' mean energy, so the Huang–Rhys factor is a lower bound. In our tests in GaN, this method's emission peaks were 0.15 to 0.9 eV too low.", "At a charge of 0 or above, the vacancy's holes can bond the anions around it in many ways. So further starting structures brought those anions together, or moved one towards the empty site. The most promising new structures, if any, were also relaxed in r²SCAN+rVV10, and count where it finds them clearly lower. A still lower one isn't ruled out. That near the valence-band top, and at so high a charge, (+2/0) may not lie in the gap at all, given the error of the correction for the cell's size.", "These numbers aren't settled, and are only for information. Counted from the valence-band top, the runs put the level (0/−1) at 0.28 eV.", "With the Fermi level less than 0.40 eV below the conduction-band bottom its energy is below zero, so it would form until it had pushed the Fermi level back.", "At a charge of +2 it has in effect become Te on Cd's site beside a vacancy of Te. No barrier to that change was calculated, so a plain vacancy may persist, with other levels. Only the nearest neighbours are listed, so longer bonds may be left out."]}, "run_times": {"this_property": ["Our DFT code, r²SCAN single point, 2 runs (12 atoms): 16 s (3×3×3 k-mesh) and 43 s (96 k-points) on 4 vCPUs (Intel Xeon 6975P-C).", "Our DFT code, r²SCAN single point with band energies, 3 runs (12 atoms): from 18 s (3×3×3 k-mesh, bands at 5 k-points) to 40 s (3×3×3 k-mesh, bands at 80 k-points) on 4 vCPUs, summing to 88 s.", "Our DFT code, HSE06 single point (12 atoms, 3×3×3 k-mesh): 2.4 min on 16 vCPUs (AMD EPYC).", "Our DFT code, r²SCAN DFPT Γ-point phonons, permittivity and Born charges with their ground state (12 atoms, 36 k-points, 180-point k-mesh for the density and further k-points of its own for the field's response): 11 s on one H100 GPU.", "pydefect, finite-size charge corrections, 44 runs: 2 to 4 s each on 4 vCPUs, summing to 1.9 min.", "Its runs, timed or not, include those on the perfect crystal, and any on an element, but not those behind its hull of competing phases."]}}